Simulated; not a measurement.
{"formula": "CsAuBr3", "space_group": "I4/mmm", "property": "the gap in a hybrid that is tuned to an exact condition in this crystal", "method": {"name": "an optimally tuned hybrid, starting from the crystal as relaxed in r²SCAN+rVV10", "program": "Our DFT code; Quantum ESPRESSO 7.5 and the patched development version 8.0dev_s227 for the tuning; Wannier90 4.0.3", "run_in": "an optimally tuned hybrid", "in_general": "It is a PBE-based variant of Wing et al.'s hybrid (arXiv:2012.03278). Exact exchange has a share 1/ε∞ at long range. At short range it is tuned until removing an electron from a valence Wannier function costs its level's depth. Elements beyond Ni bring spin–orbit coupling. On 16 simple solids' measured cells, ours missed measured gaps by 0.13 eV on average, 0.4 at worst, allowing for omitted zero-point motion. Quantum ESPRESSO gives the energies, Wannier90 the function, pydefect the images' term and our DFT code the bands. Our own scripts find the share and the function's level and spread, and take spin–orbit coupling and off-mesh edges from a simpler hybrid."}, "notes": ["The crystal as relaxed in r²SCAN+rVV10 was calculated, with no atom moved, in a hybrid based on PBE whose share of exact exchange changes smoothly with the distance between electrons, from one value to another, and is half-way at 1.3 Å. That distance, set by a range parameter of 0.2 per bohr, is held fixed. Quantum ESPRESSO and Wannier90 tuned the share, and our DFT code gave the bands.", "None of the solids behind this hybrid's stated error has an element beyond Ba, so its error here may be larger."], "caution": "Some of these results are doubtful; see the notes after them.", "structure": {"cell": {"a": 7.677, "c": 11.26}, "sites": [["Cs", "4d", 0, 0.5, 0.25], ["Au", "2a", 0, 0, 0], ["Au", "2b", 0, 0, 0.5], ["Br", "4e", 0, 0, 0.2174], ["Br", "8h", 0.2704, 0.2704, 0]], "relaxed_in": "r²SCAN+rVV10", "starting_structure": "a calculated one from the Materials Project"}, "values": {"band_gap_by_the_optimally_tuned_hybrid_in_eV": null, "excess_of_the_least_direct_gap_over_the_band_gap_by_the_optimally_tuned_hybrid_in_eV": null, "tuned_share_of_exact_exchange_at_short_range_in_%": 46.9, "spread_of_the_Wannier_function_that_it's_tuned_on_in_Å²": 1.68}, "notes_on_the_results": {"notes": ["At long range the share is 8.0%, the inverse of the electronic permittivity, which by perturbation theory in r²SCAN is 12.5, the mean of the principal values 4.2, 16.7 and 16.7. One share is a rough description of screening that differs so much by direction.", "The share at short range was tuned on a Wannier function of the topmost isolated valence bands (16.5 per formula unit). Of the functions nearest to Br, which make up 68% of the levels near the valence top, it had the highest mean level in a first trial. Its centre is at Br, and its spread is 1.68 Å². The functions nearest to Au make up 32%, and tuning on one of them could move the gap by a few tenths of an eV or more.", "In exact theory, taking an electron out of the highest filled level costs just that level's depth. A solid's bands are too spread out to show whether a hybrid obeys this, so it is asked of the function. In a cell of 40 atoms, with 0.14 eV added for the hole's periodic images, taking the electron out cost 0.56 eV more than the depth at a share of 23%, and 0.07 eV more than the depth at a share of 44%. A straight line through those gives the tuned share, 46.9%. An error of a tenth in the images' term would move that by 0.6 points.", "Band gap in the tuned hybrid, without spin–orbit coupling: 1.03 eV, indirect, from a point near k = (0.4, 0, 0) to the zone-boundary point k = (0.5, 0, 0.5). At their nearest, the two edges' k-points lie 0.29 Å⁻¹ apart. The least direct gap is 1.09 eV, at a point near k = (0.45, 0, 0.03). Here k is in the reciprocal axes of the conventional cell.", "The gap with the coupling isn't given. With the coupling, r²SCAN's gap is 0.41 eV, but it may be one between inverted bands, which this hybrid would misjudge. In an ordinary gap the coupling makes about the same change in r²SCAN and in the hybrid, and that couldn't be shown here."]}, "run_times": {"this_calculation": ["Our DFT code, r²SCAN DFPT permittivity and Born charges with their ground state (10 atoms, 5×5×5 k-mesh, 14×14×14 k-mesh for the density and further k-points of its own for the field's response): 69 s on 16 vCPUs (AMD EPYC).", "pydefect, image-charge correction: 2 s on 4 vCPUs (AMD EPYC).", "Our DFT code, PBE-based global hybrid single point (10 atoms, 75 k-points): 39 s on 16 vCPUs (AMD EPYC).", "Our DFT code, PBE-based global hybrid single point with band energies (10 atoms, 75 k-points, bands at 3 k-points): 66 s on 16 vCPUs (AMD EPYC).", "Our DFT code, range-separated hybrid single point (10 atoms, 75 k-points): 50 s on 16 vCPUs (AMD EPYC).", "Our DFT code, r²SCAN+SOC single point with band energies (10 atoms, 75 k-points, with a search for the band edges over many further k-points): 71 s on 16 vCPUs (AMD EPYC)."]}}